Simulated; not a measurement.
{"series": "Core levels of the products of the adsorption of the compounds MF3 on bare β-Si₃N₄(0001)", "what_changes": "the central atom M", "about": "These values are gathered from the members' own records, and the series may have further members that aren't given here. A pair of members is compared in the methods that have both. The methods disagree on it if two put it in opposite orders, each by more than any stated margin, and it's otherwise too close to tell if one is within that margin. Signs are counted likewise. A percentage is null where the mean size is within the margin. Agreement between methods doesn't show that they're right.", "quantities": [{"quantity": "shift of the named atom's line from the free molecule's, in eV", "methods_and_checks": ["Plane-wave PAW DFT in VASP 6.6.1, as the difference of total energies with and without a core hole, corrected on a surface for the hole's periodic images. Each functional takes the same structure, which r²SCAN+rVV10 in our DFT code relaxed, mostly from a learned potential's proposal. Each element's binding energies are tied to one measured line, so the functionals' agreement on their size shows little, and it's their changes between members that test them. The runs have a frozen core, and on our test molecules r²SCAN's 2p shifts of Al, Si, P and S were on average 6 to 7% larger than all-electron PySCF's, by up to 0.6 eV, and some metals' were off by as large a share or more. A small shift whose initial- and final-state parts nearly cancel can be off by a larger one. A member with unlike atoms of an element gives the sort that its note names. Unless the quantity names an element, that atom can be of another element from one member to the next, as the one that binds comes first. Outside metals each face has its own zero, its vacuum level, so a change of binding energy between faces includes that of their potentials, and spectra wouldn't show it as it stands. Members can differ in their site and coverage, and their own records have the known errors."], "members": [{"member": "BF3", "note": "1s of B in BF2, bonded to 2 F, and to N of the surface; counted from free BF3's B bonded to 3 F; its own record has a doubt; its sort is unchecked against measurements. Its energy was slow to settle, probably as electrons drifted into a level that the hole pulls down, so every functional's value may include some or all of that transfer.", "r²SCAN": -2.8, "HSE06": -2.68, "PBEsol": -2.71}, {"member": "NF3", "note": "1s of F, bonded to Si of the surface; counted from free NF3's F bonded to N; its sort is unchecked against measurements", "r²SCAN": -3.29, "HSE06": -3.42, "PBEsol": -3.27}, {"member": "ClF3", "note": "2p3/2 of Cl, bonded to N of the surface; counted from free ClF3's Cl bonded to 3 F; its own record has a doubt; its sort is unchecked against measurements. Its energy was slow to settle, probably as electrons drifted into a level that the hole pulls down, so every functional's value may include some or all of that transfer.", "r²SCAN": -6.55, "HSE06": -6.74, "PBEsol": -6.36}], "agreement": {"margin": 0.1, "all methods": {"on_each_member's_sign": {"agree": 3, "disagree": 0}, "on_each_pair's_order": {"agree": 3, "disagree": 0}}, "HSE06 against r²SCAN": {"on_each_member's_sign": {"agree": 3, "disagree": 0}, "on_each_pair's_order": {"agree": 3, "disagree": 0}, "mean_difference": -0.0667, "mean_absolute_difference_as_percent_of_the_mean_size": 3.5, "mean_absolute_difference_in_changes_between_members_as_percent_of_their_mean_size": 8.3}, "PBEsol against r²SCAN": {"on_each_member's_sign": {"agree": 3, "disagree": 0}, "on_each_pair's_order": {"agree": 3, "disagree": 0}, "mean_difference": 0.1, "mean_absolute_difference_as_percent_of_the_mean_size": 2.4, "mean_absolute_difference_in_changes_between_members_as_percent_of_their_mean_size": 4.5}}}, {"quantity": "F 1s binding energy from the clean face's vacuum level, in eV", "methods_and_checks": ["Plane-wave PAW DFT in VASP 6.6.1, as the difference of total energies with and without a core hole, corrected on a surface for the hole's periodic images. Each functional takes the same structure, which r²SCAN+rVV10 in our DFT code relaxed, mostly from a learned potential's proposal. Each element's binding energies are tied to one measured line, so the functionals' agreement on their size shows little, and it's their changes between members that test them. The runs have a frozen core, and on our test molecules r²SCAN's 2p shifts of Al, Si, P and S were on average 6 to 7% larger than all-electron PySCF's, by up to 0.6 eV, and some metals' were off by as large a share or more. A small shift whose initial- and final-state parts nearly cancel can be off by a larger one. A member with unlike atoms of an element gives the sort that its note names. Unless the quantity names an element, that atom can be of another element from one member to the next, as the one that binds comes first. Outside metals each face has its own zero, its vacuum level, so a change of binding energy between faces includes that of their potentials, and spectra wouldn't show it as it stands. Members can differ in their site and coverage, and their own records have the known errors."], "members": [{"member": "BF3", "note": "1s of F in BF2, bonded to B, and to Si of the surface; its sort is unchecked against measurements", "r²SCAN": 694.75, "HSE06": 694.67, "PBEsol": 694.61}, {"member": "NF3", "note": "1s of F, bonded to Si of the surface; its sort is unchecked against measurements", "r²SCAN": 691.51, "HSE06": 691.43, "PBEsol": 691.5}, {"member": "ClF3", "note": "1s of F, bonded to Si of the surface; its sort is unchecked against measurements", "r²SCAN": 691.36, "HSE06": 691.52, "PBEsol": 691.16}], "agreement": {"margin": 0.1, "all methods": {"on_each_member's_sign": {"agree": 3, "disagree": 0}, "on_each_pair's_order": {"agree": 2, "disagree": 0, "too_close_to_tell": 1}}, "HSE06 against r²SCAN": {"on_each_member's_sign": {"agree": 3, "disagree": 0}, "on_each_pair's_order": {"agree": 2, "disagree": 0, "too_close_to_tell": 1}, "mean_difference": 0.0, "mean_absolute_difference_as_percent_of_the_mean_size": 0.0, "mean_absolute_difference_in_changes_between_members_as_percent_of_their_mean_size": 7.1}, "PBEsol against r²SCAN": {"on_each_member's_sign": {"agree": 3, "disagree": 0}, "on_each_pair's_order": {"agree": 3, "disagree": 0}, "mean_difference": -0.117, "mean_absolute_difference_as_percent_of_the_mean_size": 0.0, "mean_absolute_difference_in_changes_between_members_as_percent_of_their_mean_size": 5.6}}}, {"quantity": "shift from the substrate's own line, of a surface atom that the species has changed, in eV", "methods_and_checks": ["Plane-wave PAW DFT in VASP 6.6.1, as the difference of total energies with and without a core hole, corrected on a surface for the hole's periodic images. Each functional takes the same structure, which r²SCAN+rVV10 in our DFT code relaxed, mostly from a learned potential's proposal. Each element's binding energies are tied to one measured line, so the functionals' agreement on their size shows little, and it's their changes between members that test them. The runs have a frozen core, and on our test molecules r²SCAN's 2p shifts of Al, Si, P and S were on average 6 to 7% larger than all-electron PySCF's, by up to 0.6 eV, and some metals' were off by as large a share or more. A small shift whose initial- and final-state parts nearly cancel can be off by a larger one. A member with unlike atoms of an element gives the sort that its note names. Unless the quantity names an element, that atom can be of another element from one member to the next, as the one that binds comes first. Outside metals each face has its own zero, its vacuum level, so a change of binding energy between faces includes that of their potentials, and spectra wouldn't show it as it stands. Members can differ in their site and coverage, and their own records have the known errors."], "members": [{"member": "BF3", "note": "2p3/2 of surface Si bonded to 3 N, and to F of the species; the mean of 1 at 0.84 and 1 at 1.47 in r²SCAN; its sort is unchecked against measurements", "r²SCAN": 1.15, "HSE06": 1.2, "PBEsol": 1.09}, {"member": "NF3", "note": "2p3/2 of surface Si bonded to 3 N, and to F of the species; its sort is unchecked against measurements", "r²SCAN": 0.54, "HSE06": 0.56, "PBEsol": 0.51}, {"member": "ClF3", "note": "2p3/2 of surface Si bonded to 3 N, and to F of the species; its own record has a doubt; its sort is unchecked against measurements", "HSE06": 0.58, "PBEsol": -0.05}]}]}